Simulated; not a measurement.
{"formula": "LaGaO3", "space_group": "Pnma", "property": "the electronic and static permittivities, Born charges and optical vibrations at Γ", "method": {"name": "the dielectric response, starting from the crystal as relaxed in HSE06", "program": "our DFT code", "run_in": "HSE06", "by_quantity": ["birefringence: HSE06, of the electrons alone, at long wavelengths; in size", "refractive index: HSE06, of the electrons alone, at long wavelengths"], "in_general": "Perturbation theory gives the electronic permittivity and, except in most magnets, the Born charges. Where it can't take the ground state's functional, another stands in. Harmonic vibrations give the ions' part. Against measurements, r²SCAN's electronic permittivity was typically 5% off (HSE06's 2%), at worst 31% high or 66% low, and the top frequency 3%. Across 120 crystals, r²SCAN's static permittivity was typically 4% off below 20, and 21% above. Our DFT code gives the electrons' response and force constants. A repeat uses VASP. Our own scripts take slopes where runs give only forces or Berry phases, impose symmetry and sum rules, find the modes, and apply Gonze and Lee's formulas.", "caveats": ["Our DFT code calculated the response to a field and the vibrations at Γ by perturbation theory in HSE06, for the relaxed crystal. The force constants come from a coarser k-mesh than usual, and are corrected by the change that r²SCAN shows between the two. The field's k-mesh was a little too coarse. So the response is corrected by two thirds of the change that r²SCAN shows from that mesh to a converged one, since HSE06's electronic permittivity changed by about that share in our tests."]}, "values": {"electronic_permittivity": 4.35, "static_permittivity": 26.0, "refractive_index": 2.086, "birefringence": 0.029, "lowest_optical_vibration_at_Γ_in_cm⁻¹": 78, "highest_vibration_at_Γ_without_the_longitudinal_shift_in_cm⁻¹": 709, "highest_vibration_at_Γ_with_the_longitudinal_shift_in_cm⁻¹": 709}, "structure": {"cell": {"a": 5.509, "b": 7.783, "c": 5.504}, "sites": [["La", "4c", 0.028, 0.25, 0.4932], ["Ga", "4a", 0, 0, 0], ["O", "4c", -0.0124, 0.25, 0.9284], ["O", "8d", 0.2208, 0.5386, 0.7215]], "relaxed_in": "HSE06", "starting_structure": "a measured one from the Crystallography Open Database"}, "notes_on_the_results": {"notes": ["Our DFT code calculated the response to a field and the vibrations at Γ by perturbation theory in HSE06, for the relaxed crystal. The force constants come from a coarser k-mesh than usual, and are corrected by the change that r²SCAN shows between the two. The field's k-mesh was a little too coarse. So the response is corrected by two thirds of the change that r²SCAN shows from that mesh to a converged one, since HSE06's electronic permittivity changed by about that share in our tests. Uncorrected, its mean is 4.34.", "Electronic permittivity ε∞, with the ions held: 4.33 along a, 4.30 along b and 4.42 along c, with a mean of 4.35. Well below the gap and above the vibrations, the mean gives a refractive index of 2.086, and the birefringence is 0.029.", "Born charges in e, as means over directions: La +4.23, Ga +3.36, O1 −2.54 (principal values −2.73, −2.67 and −2.20), O2 −2.53 (principal values −2.78, −2.47 and −2.34).", "Static permittivity, with the ions free and the cell held: 28.5 along a, 24.8 along b and 24.6 along c, with a mean of 26.0. Of the 21.6 that the ions add to the mean, 3.54 comes from the vibration at 155 cm⁻¹ (kinetic energy 45% La, 30% Ga and 25% O), 2.53 from that at 167 cm⁻¹ (44% La, 34% Ga and 22% O) and 2.52 from that at 264 cm⁻¹ (53% Ga and 47% O). The lowest vibration that adds 0.1 or more is at 120 cm⁻¹ (76% La and 19% Ga), and adds 0.68. The polar vibrations' mean frequency, weighted by what each adds and taken over inverse squares, is 198 cm⁻¹.", "Optical vibrations at Γ, without the longitudinal shift, run from 78 to 709 cm⁻¹, and number 57. The lowest one's kinetic energy is 84% La and 16% O, and the highest one's 100% O. With the field that a long polar wave brings, the polar vibrations reach 657 cm⁻¹ at most, so the highest frequency is still the 709 of one that isn't polar."]}, "run_times": {"this_calculation": ["Our DFT code, HSE06 DFPT Γ-point phonons with their ground state (20 atoms, 3×3×3 k-mesh): 34 min on 16 vCPUs (Intel Xeon).", "Our DFT code, r²SCAN DFPT Γ-point phonons with their ground state, 2 runs (20 atoms): 96 s (3×3×3 k-mesh) and 2.1 min (36 k-points) on 16 vCPUs (AMD EPYC).", "Our DFT code, HSE06 single point (20 atoms, 18 k-points): 63 s on 16 vCPUs (Intel Xeon).", "Our DFT code, HSE06 DFPT permittivity and Born charges with their ground state (20 atoms, 18 k-points): 5.0 min on 16 vCPUs (AMD EPYC).", "Our DFT code, r²SCAN DFPT permittivity and Born charges with their ground state, 2 runs (20 atoms): 68 s (18 k-points) and 2.1 min (36 k-points, 144-point k-mesh for the field's response in a reduced basis) on 16 vCPUs (Intel Xeon).", "Together these used 13 vCPU-hours."]}}